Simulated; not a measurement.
{"formula": "Fe5Ga3Ge2", "space_group": "Cmcm", "property": "magnetocrystalline anisotropy and orbital moments", "method": {"name": "r²SCAN with spin–orbit coupling, in the projected form, by second variation, summed by tetrahedra, without the spins' canting", "program": "dft", "known_error": "On 20 ferromagnetic metals in our tests, given their measured structures and orders, it had the measured easy direction for 16 and the anisotropy constant within a factor of two for 10, but another order can reverse its sign. r²SCAN has no unique form for spins that can tilt. On 60 random magnets with small cells, in the DFT code but with smearing, older PAW data and coarser k-meshes, the spin–orbit part in its multicollinear form, which we trust less, differed from the projected form's by a median of 21%, and had the other sign for 6."}, "notes": ["In the calculated order, spins are parallel out to 2.60 Å, and opposed in all of the Fe3–Fe3 pairs at 3.22 Å and in none of the Fe2–Fe3 pairs at 3.58 Å. An element's sites are numbered as they come in the structure. The real crystal's pattern can be another.", "The anisotropy is for 0 K, and includes the dipolar energy. We haven't tested the orbital moments against measurements.", "The remaining notes are on the crystal's structure and ground state.", "r²SCAN puts the magnetic metals Cr, Fe and Co too low in energy beside many of their compounds, so one that has been made can seem unstable, most of all where that element is among its competing phases.", "r²SCAN can give a metal moments that are too large, or that the real one lacks, and can choose the wrong order."], "values": {"anisotropy_constant_MJ_per_m3": 0.2, "anisotropy_energy_meV_per_magnetic_atom": 0.035, "easy_axis": "c", "hard_axis": "b", "direction_is_clear_of_the_k_point_error": true, "orbital_moments_μB": {"spins along c": {"Fe1": 0.047, "Fe2": 0.054, "Fe3": 0.054, "Ge1": -0.002, "Ge2": -0.002}, "spins along a": {"Fe1": 0.056, "Fe2": 0.053, "Fe3": 0.06, "Ge1": -0.001, "Ge2": -0.001}}}, "structure": {"cell": {"a": 4.022, "b": 11.946, "c": 11.464}, "sites": [["Fe", "4c", 0, 0.3414, 0.25], ["Fe", "8f", 0, 0.1535, 0.1391], ["Fe", "8f", 0, 0.4701, 0.637], ["Ga", "4a", 0, 0, 0], ["Ga", "8f", 0, 0.3289, 0.0228], ["Ge", "4c", 0, 0.718, 0.25], ["Ge", "4c", 0, 0.9615, 0.25]], "relaxed_in": "r²SCAN", "starting_structure": "a calculated one from the Open Quantum Materials Database"}, "ground_state": {"method": "r²SCAN", "program": "dft", "energy_above_hull_meV_per_atom": 45, "magnetic_order": "antiferromagnetic"}, "notes_on_the_results": {"notes": ["Spin–orbit coupling is added to the collinear state by second variation. In r²SCAN the spin moments within atomic spheres are Fe1 ±2.49, Fe2 ±2.43, Fe3 ±2.52, Ge1 ±0.10, Ge2 ±0.07 μB.", "The easiest direction is c. Spins along a cost 0.0346 meV per magnetic atom more, and along b, the hardest, 0.0382. The barrier between the first two is K = 0.201 MJ/m³, to within about 0.009 from the k-points and how they are summed.", "In meV per magnetic atom, the energy along a less that along c is made of +0.097 from spin–orbit coupling in second variation with smearing, +0.003 from removing the smearing and −0.066 from the dipolar fields between the atoms (without a sample's shape). Half the change in each element's spin–orbit energy is Fe +0.068, Ga +0.015, Ge +0.015. That splits what two elements cause together equally between them, and would add up to the first part if second order were exact.", "Orbital moments are means over a site's atoms, projected on orthogonalised (Löwdin) atomic orbitals, in second variation, and positive where parallel to the atom's spin.", "The dipolar part is summed over the spin density of the run without spin–orbit coupling. It leaves out each atom's field on itself, taking an atom to be all the points that lie nearest to it.", "In its projected form, r²SCAN sees the spin density only along the direction that is being tested, so a tilt of the spins away from that direction has no exchange field. Symmetry lets the spins cant when they lie along some of these directions. The projected form leaves out the energy of that canting, which can exceed the whole anisotropy, and reverse its sign.", "The finest k-mesh has 1,536 points. The directions' energies are summed on it by tetrahedra, which have no smearing but converge more slowly with the k-mesh. The density, the spin and orbital moments and the elements' shares have a Gaussian smearing of 0.1 eV. The PAW data and the cutoff, of 561 eV, are the defaults of the DFT code.", "The remaining notes are on the crystal's structure and ground state.", "Against the structure on which the magnetic orders were first compared, the lowest one's relaxation shifts atoms by up to 0.11 Å."]}, "run_times": {"this_property": ["r²SCAN single point (20 atoms, 192 k-points, spin-polarised): 2.3 min on 8 vCPUs (Intel Xeon).", "NumPy and SciPy, dipolar sum over the spin density: 17 s on 8 vCPUs (Intel Xeon).", "r²SCAN single point with force-theorem magnetic anisotropy, continued from the converged state, 2 runs (20 atoms, 192 k-points, spin-polarised): 7.5 min and 30 min (1,536-point k-mesh for the non-self-consistent bands) on 8 vCPUs (Intel Xeon).", "Together these used 5.4 vCPU-hours."]}}